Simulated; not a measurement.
{"formula": "HfZrBiAs", "space_group": "P-6m2", "property": "relaxed structure and formation energy", "method": {"name": "r²SCAN", "program": "our DFT code", "known_error": "On compounds other than oxides and halides in our tests, it missed measured formation enthalpies by 0.06 eV per atom and volumes by 1.6% on average. Its competing phases and elements may have used any of our builds. Put on one zero, their energies agreed within 0.13 meV per atom in nine of ten, but about one magnetic run in fifty ended in another state."}, "notes": ["A learned potential took the relaxation's first steps, and DFT finished it. No distortion of lower symmetry was looked for, except any that an order of spins or orbitals brings, so the crystal may be unstable against one.", "The values with spin–orbit coupling rest on a further run, with no atom moved. All the others leave it out. In our tests on six compounds, our DFT code and VASP differed by 0.01 eV per atom on average in the coupling's effect on the formation energy.", "The hull is built from a list of measured and predicted phases of these elements, in the same method. Most of those were relaxed by a learned potential and then loosely by DFT, which in a few left the potential's cell as it was.", "In our tests the cohesive energies of 22 transition metals missed by 0.4 eV per atom on average, and a compound carries its elements' errors in proportion.", "Without spin–orbit coupling, which lowers free atoms of Tl, Pb, Bi and Po, the cohesive energy is too high.", "The states at the Fermi level are averaged over about 0.1 eV.", "A label such as Bi1 counts that element's sites, in the structure's order."], "structure": {"cell": {"a": 3.953, "c": 13.462}, "sites": [["Hf", "2g", 0, 0, 0.3547], ["Zr", "2h", "1/3", "2/3", 0.1481], ["Bi", "1a", 0, 0, 0], ["Bi", "1d", "1/3", "2/3", 0.5], ["As", "2i", "2/3", "1/3", 0.2538]], "relaxed_in": "r²SCAN", "before_relaxation": {"source": "a calculated one from the Open Quantum Materials Database", "space_group": "P-6m2", "cell": {"a": 3.957, "c": 13.534}, "sites": [["Hf", "2g", 0, 0, 0.3542], ["Zr", "2h", "1/3", "2/3", 0.1484], ["Bi", "1a", 0, 0, 0], ["Bi", "1d", "1/3", "2/3", 0.5], ["As", "2i", "2/3", "1/3", 0.2537]]}}, "values": {"formation_energy_eV_per_atom": -0.851, "energy_above_hull_meV_per_atom": 0, "cohesive_energy_eV_per_atom": 5.15, "band_gap_eV": 0.0, "states_at_fermi_level_per_eV_per_atom": 0.26, "unenhanced_sommerfeld_coefficient_mJ_per_K2_per_mol_of_atoms": 0.61, "density_g_per_cm3": 10.09, "volume_Å3_per_atom": 22.77, "magnetic_order": "none", "formation_energy_with_spin_orbit_eV_per_atom": -0.84, "band_gap_with_spin_orbit_eV": 0.0, "states_at_fermi_level_with_spin_orbit_per_eV_per_atom": 0.24, "dimensions_of_bonding": 3, "is_polar": false, "nearest_neighbours_Å": {"Hf–As": 2.66, "Zr–As": 2.69, "Hf–Bi": 3.01, "Zr–Bi": 3.03}, "neighbours": {"Hf": "3 As at 2.66 Å, 3 Bi at 3.01 Å and 3 Zr at 3.60 Å", "Zr": "3 As at 2.69 Å, 3 Bi at 3.03 Å and 3 Hf at 3.60 Å", "Bi1": "6 Zr at 3.03 Å [trigonal prism]", "Bi2": "6 Hf at 3.01 Å [trigonal prism]", "As": "3 Hf at 2.66 Å and 3 Zr at 2.69 Å [AsHf₃Zr₃ octahedron, angles 85 to 96°]"}, "shortest_distances_of_other_pairs_Å": {"Hf–Hf": 3.91, "Zr–Zr": 3.95, "Bi–Bi": 3.95}, "lowest_mixture_of_other_formulas": [{"formula": "Hf3ZrBi2As2", "space_group": "P3m1", "share_of_atoms": 0.5, "formation_energy_eV_per_atom": -0.79, "structure_is_from": "OQMD"}, {"formula": "HfZr3Bi2As2", "space_group": "P3m1", "share_of_atoms": 0.5, "formation_energy_eV_per_atom": -0.91, "structure_is_from": "OQMD"}], "energy_above_that_mixture_meV_per_atom": -1}, "notes_on_the_results": {"notes": ["Through its 3 As, Hf shares edges with 3 Zr, and corners with 6 Hf (Hf–As–Hf 96°) and 3 Zr. Through its 3 As, Zr shares edges with 3 Hf, and corners with 3 Hf and 6 Zr (Zr–As–Zr 95°). That count leaves out Bi.", "The formation energy is relative to hcp Hf, ω-Zr (lower in r²SCAN than its usual form), rhombohedral Bi and black As (not its usual form).", "Another structure of this formula, one from OQMD in space group P6_3mc, lies 1 meV per atom below the crystal, which counts as a tie, and has nearly the same volume.", "No lower state came from starting with parallel spins.", "It has no gap, as the valence and conduction bands overlap, by at least 0.62 eV.", "With spin–orbit coupling it has no gap, as the valence and conduction bands overlap by at least 0.56 eV. Without it there is none, as they overlap by at least 0.62 eV. The two overlaps come from different k-points, so a change in them needn't all be the coupling's."]}, "run_times": {"relaxation_and_ground_state": ["The learned potential PET-MAD, first guess at the structure, which DFT may not use (8 atoms): 14 s on 4 vCPUs (AMD EPYC).", "Our DFT code, r²SCAN single point, 5 runs (8 atoms): from 12 s (243 k-points, light settings) to 24 s (676 k-points) on 4 vCPUs (AMD EPYC), summing to 87 s.", "Our DFT code, r²SCAN relaxation (8 atoms, 300 k-points, 5 steps): 27 s on 4 vCPUs (AMD EPYC).", "Our DFT code, r²SCAN single point with band energies, 3 runs (8 atoms, 300 k-points): from 18 s (bands at 20 k-points) to 43 s (bands at 123 k-points) on 4 vCPUs (AMD EPYC), summing to 80 s.", "Our DFT code, r²SCAN single point with band energies (8 atoms, 300 k-points, bands at 359 k-points): 19 s on 16 vCPUs (AMD EPYC).", "Our DFT code, r²SCAN single point with density of states (8 atoms, 192 k-points, 1,536-point k-mesh for the density of states): 29 s on 4 vCPUs (AMD EPYC).", "Our DFT code, r²SCAN+SOC single point with density of states (8 atoms, 192 k-points, 1,536-point k-mesh for the density of states): 35 s on 16 vCPUs (AMD EPYC).", "Our DFT code, r²SCAN+SOC single point with band energies (8 atoms, 192 k-points, bands at 12 k-points): 16 s on 16 vCPUs (AMD EPYC).", "Together these used 34 vCPU-minutes."]}}